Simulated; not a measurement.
{"formula": "W3Te2Se4", "space_group": "P-6m2", "property": "self-trapping of a carrier as a small polaron", "of": {"carrier": "hole"}, "method": {"name": "r²SCAN+rVV10 supercell at one k-point, searched from several distortions in PBEsol, with the carrier's self-interaction avoided by taking its energy from an orbital of the distorted, neutral cell and its forces from a run with a twentieth of it", "program": "VASP 6.6.1, with our DFT code for the permittivities", "known_error": "In 34 cases in oxides and halides, of which only three were free holes, it agreed with measurement on whether a carrier traps itself."}, "notes": ["Only a few of the crystal's bonds and sites were distorted, so a trap elsewhere isn't ruled out.", "The values leave out spin–orbit coupling.", "The remaining notes are on the crystal's structure and ground state.", "Without spin–orbit coupling, a narrow gap in r²SCAN+rVV10 of a compound of Sb, Te, Hg or Tl can be too wide as well as too narrow.", "With spin–orbit coupling a gap in r²SCAN+rVV10 is usually too narrow, so it needn't be nearer the real one than the gap without."], "values": {"trapping_energy_eV": 0.0}, "structure": {"cell": {"a": 3.373, "c": 20.91}, "sites": [["W", "1a", 0, 0, 0], ["W", "2h", "1/3", "2/3", 0.3295], ["Te", "2h", "1/3", "2/3", 0.0893], ["Se", "2g", 0, 0, 0.251], ["Se", "2g", 0, 0, 0.4079]], "relaxed_in": "r²SCAN+rVV10", "starting_structure": "a calculated one from the Alexandria database"}, "ground_state": {"method": "r²SCAN+rVV10", "program": "our DFT code", "energy_above_hull_meV_per_atom": 50, "magnetic_order": "none"}, "notes_on_the_results": {"notes": ["The supercell has 81 atoms, and its images lie 10.1 Å apart. In that cell, at one mean-value k-point, away from Γ, VASP relaxed seven starting distortions with PBEsol, in which none bound the hole, and then the likeliest of them with r²SCAN+rVV10. In r²SCAN+rVV10, at that k-point, the undistorted cell's highest filled orbital is 80% on W and 20% on Te, counting only what lies within spheres about the atoms.", "No self-trapped hole was found. From the likeliest starting structure it spread too far to count as localised in both functionals, even when the forces that it exerts on the atoms were artificially increased. So the trapping energy is given as 0. A large polaron, wider than the cell, isn't ruled out.", "A starting distortion around a single atom was calculated for W, Te and Se. A lower state may have been missed, since the starting structures covered one of the two sites of Se."]}, "run_times": {"this_property": ["Our DFT code, r²SCAN single point, 2 runs (9 atoms): 12 s (98 k-points) and 16 s (242 k-points) on 4 vCPUs (AMD EPYC).", "Our DFT code, r²SCAN single point with band energies, 2 runs (9 atoms, 98 k-points): 12 s (bands at 6 k-points) and 16 s (bands at 39 k-points) on 4 vCPUs (AMD EPYC).", "Our DFT code, r²SCAN DFPT Γ-point phonons, permittivity and Born charges with their ground state (9 atoms, 242 k-points, further k-points of its own for the field's response): 75 s on 16 vCPUs (AMD EPYC)."]}}